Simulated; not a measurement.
{"material": "amorphous Ho₀.₆Hf₀.₄O₁.₇ on GaN", "family": "amorphous insulators on GaN and silicon carbide", "design": {"channel": "GaN", "host": "Ho", "guest": "Hf", "share": 0.4, "nitrogen": 0}, "what": "one cell of amorphous Ho₀.₆Hf₀.₄O₁.₇", "formula": "Hf15Ho22O63", "method": "Quenched from the melt with the learned potential PET-MAD, which also gave the vibrations, and relaxed with its cell in r²SCAN (our DFT code). The gap with vibrations is from one snapshot, so its difference from the gap at rest is noisy. A gap is at Γ. It passes over one filled level for every 20 anions, and up to as many empty ones that are spread over fewer than ten atoms. The optical permittivity is from r²SCAN in VASP.", "check_against_measurements": {"summary": "Barriers for holes were compared with 18 photoemission values from three groups, mostly of simple oxides on GaN. A change of insulator within one group's values was 0.63 eV off, against 1.03 eV for predicting no change, but among the metal oxides alone it was hardly better than predicting no change. Barriers for electrons failed the same check (1.6 eV off, no better than no change), and oxynitrides, the interface's own dipole and the other properties are unchecked.", "properties": {"barrier for holes": {"bar": "missed, with an error in a change of 0.63 eV, where 0.5 was allowed and predicting no change gives 1.03", "least_change_taken_as_resolved": "0.65 eV"}}, "failed": {"barrier for electrons": "an error in a change of 1.63 eV, against a bar of 0.50 and 1.60 for predicting no change"}}, "known_limit": "Against 12 measured cases on GaN and SiC, ten of this method's conduction edges were within about 0.8 eV, as often high as low. MgO's was about 3 eV too low, and that of an oxide of Al and Ti 1.5 eV too high. So a change in the barrier for electrons between insulators was no better than predicting none. Where our DFT code holds a lanthanide's 4f shell in the core, it uses pslibrary's PAW files with an added f projector. That projector was set by agreement with VASP, so a repeat in VASP isn't wholly independent.", "caveats": ["The learned potential treated Ho as Y. DFT has Ho with its 4f shell in the core, so the edges leave out any 4f levels.", "By our own rule, a cell is partly crystallised if its cations' strongest Bragg peak is over half a perfect crystal's. Glassy ones have 0.15 to 0.4 of it, and some lie between.", "The hybrid's gaps of these glasses can miss those of real films by about 2 eV either way. Silica's is 9.9 eV against a measured 8.9 (Afanas'ev and Stesmans, 2000), and MgO's barriers on GaN are 2.3 eV for holes and 0.1 for electrons, against a measured 1.2 and 2.8 (Supardan and colleagues, 2019)."], "quench_ps": 13.8, "partly_crystallised": false, "density_g_cm3": 8.269, "optical_permittivity_zz": 3.697, "gap_ev": {"r2scan": 4.223, "hse06": 5.253, "dielectric_dependent_pbe0": 6.18, "dielectric_dependent_pbe0_with_vibrations": 5.937}, "cations": {"Hf": {"anions_around": 5.8, "median_bond_angstrom": 2.065}, "Ho": {"anions_around": 6.136, "median_bond_angstrom": 2.253}}, "largest_force_left_ev_angstrom": 0.041, "structure_from_learned_potential": {"lattice_angstrom": [[11.449, 0.0, 0.0], [0.0, 11.449, 0.0], [0.0, 0.0, 11.449]], "sites_fractional": [["O", 0.9073, 0.0716, 0.6438], ["Hf", 0.8674, 0.221, 0.7326], ["Ho", 0.597, 0.0068, 0.8453], ["Hf", 0.8454, 0.9855, 0.4972], ["O", 0.9495, 0.8399, 0.4431], ["O", 0.2208, 0.2258, 0.607], ["O", 0.0351, 0.8529, 0.684], ["Hf", 0.8879, 0.8278, 0.2777], ["Hf", 0.9277, 0.5627, 0.864], ["Ho", 0.8519, 0.3163, 0.0118], ["O", 0.4934, 0.7047, 0.9356], ["O", 0.7313, 0.8677, 0.8562], ["Hf", 0.116, 0.8246, 0.8365], ["Ho", 0.555, 0.3104, 0.1454], ["O", 0.4937, 0.165, 0.7988], ["O", 0.9914, 0.2195, 0.1004], ["O", 0.036, 0.0541, 0.4574], ["O", 0.8415, 0.019, 0.3104], ["Ho", 0.8153, 0.4548, 0.5974], ["O", 0.4145, 0.176, 0.1235], ["Ho", 0.6436, 0.0323, 0.3204], ["Hf", 0.1938, 0.5518, 0.6393], ["O", 0.8102, 0.8635, 0.6257], ["O", 0.4493, 0.3339, 0.9424], ["O", 0.4011, 0.4, 0.282], ["Ho", 0.1085, 0.5899, 0.3665], ["O", 0.2015, 0.898, 0.9746], ["Ho", 0.6406, 0.7081, 0.4092], ["O", 0.9991, 0.954, 0.8844], ["Ho", 0.6648, 0.6934, 0.8255], ["O", 0.6635, 0.5692, 0.5337], ["O", 0.7621, 0.423, 0.1575], ["Ho", 0.9361, 0.7068, 0.5951], ["O", 0.4632, 0.7852, 0.4677], ["O", 0.5573, 0.4977, 0.7882], ["O", 0.7755, 0.6924, 0.2538], ["O", 0.9729, 0.9264, 0.1577], ["Hf", 0.3925, 0.8026, 0.3071], ["O", 0.4485, 0.1694, 0.4915], ["O", 0.2787, 0.5208, 0.0713], ["O", 0.4857, 0.9379, 0.7134], ["Ho", 0.3371, 0.3277, 0.4535], ["Ho", 0.0973, 0.0911, 0.979], ["O", 0.818, 0.3774, 0.8251], ["O", 0.291, 0.777, 0.8004], ["O", 0.9996, 0.4448, 0.9708], ["Hf", 0.076, 0.2213, 0.4924], ["O", 0.0529, 0.4588, 0.247], ["O", 0.9957, 0.2092, 0.8527], ["Hf", 0.8655, 0.948, 0.7721], ["O", 0.1875, 0.448, 0.5039], ["O", 0.8166, 0.615, 0.7238], ["Ho", 0.3976, 0.5138, 0.9166], ["O", 0.2552, 0.1167, 0.8234], ["O", 0.768, 0.0961, 0.8181], ["O", 0.2899, 0.9301, 0.5909], ["O", 0.9223, 0.5527, 0.4636], ["O", 0.7084, 0.2834, 0.6523], ["O", 0.2166, 0.2581, 0.9797], ["Hf", 0.519, 0.5424, 0.6253], ["O", 0.743, 0.369, 0.4407], ["O", 0.5209, 0.5004, 0.0896], ["O", 0.4466, 0.9901, 0.9649], ["O", 0.0349, 0.7303, 0.2592], ["O", 0.6999, 0.0925, 0.4938], ["Ho", 0.6846, 0.594, 0.1195], ["Ho", 0.6144, 0.3142, 0.8304], ["Ho", 0.1583, 0.2879, 0.7805], ["Ho", 0.1317, 0.3924, 0.0922], ["O", 0.9792, 0.307, 0.6224], ["Hf", 0.3766, 0.1749, 0.9496], ["Ho", 0.3238, 0.0866, 0.2664], ["O", 0.0291, 0.6983, 0.9061], ["Hf", 0.6206, 0.2544, 0.4883], ["O", 0.6712, 0.2505, 0.0017], ["Hf", 0.3744, 0.8332, 0.9621], ["O", 0.6069, 0.2183, 0.3081], ["O", 0.522, 0.6717, 0.2579], ["Hf", 0.3899, 0.5504, 0.2044], ["O", 0.4735, 0.956, 0.2761], ["O", 0.7248, 0.8699, 0.3999], ["Ho", 0.0033, 0.1058, 0.2523], ["O", 0.9637, 0.2612, 0.3673], ["O", 0.3416, 0.7874, 0.1267], ["O", 0.2418, 0.8976, 0.3311], ["O", 0.5547, 0.714, 0.6758], ["O", 0.3589, 0.6177, 0.6176], ["O", 0.4976, 0.387, 0.5467], ["Ho", 0.3691, 0.0926, 0.6551], ["O", 0.1729, 0.0506, 0.1587], ["O", 0.2879, 0.6468, 0.3127], ["O", 0.7806, 0.6072, 0.9591], ["Ho", 0.8755, 0.4207, 0.3157], ["Ho", 0.1357, 0.8886, 0.4978], ["Hf", 0.4049, 0.8013, 0.6412], ["O", 0.207, 0.2094, 0.3653], ["O", 0.1334, 0.6923, 0.5381], ["O", 0.2587, 0.4571, 0.7787], ["O", 0.032, 0.5531, 0.7116], ["Ho", 0.1482, 0.8491, 0.159]]}, "structure_after_r2scan": {"lattice_angstrom": [[11.213, 0.003, 0.202], [0.003, 11.507, 0.161], [0.202, 0.161, 11.388]], "sites_fractional": [["O", 0.9184, 0.0838, 0.6361], ["Hf", 0.8645, 0.2245, 0.7365], ["Ho", 0.5937, 0.0108, 0.8583], ["Hf", 0.8504, 0.9857, 0.4928], ["O", 0.9522, 0.834, 0.437], ["O", 0.218, 0.2197, 0.616], ["O", 0.0329, 0.8508, 0.6806], ["Hf", 0.8924, 0.8337, 0.2712], ["Hf", 0.9149, 0.5559, 0.8585], ["Ho", 0.8538, 0.3113, 0.0137], ["O", 0.48, 0.7017, 0.9177], ["O", 0.7268, 0.8686, 0.8572], ["Hf", 0.1064, 0.8197, 0.8365], ["Ho", 0.5543, 0.3149, 0.1496], ["O", 0.4919, 0.1649, 0.8016], ["O", 0.9922, 0.2254, 0.1123], ["O", 0.0389, 0.0367, 0.4539], ["O", 0.8487, 0.0244, 0.3058], ["Ho", 0.821, 0.457, 0.5953], ["O", 0.4146, 0.1871, 0.1292], ["Ho", 0.6498, 0.04, 0.3215], ["Hf", 0.1913, 0.5514, 0.6383], ["O", 0.8099, 0.8682, 0.625], ["O", 0.4431, 0.3388, 0.9399], ["O", 0.3986, 0.4015, 0.2836], ["Ho", 0.1076, 0.5915, 0.3631], ["O", 0.1969, 0.8922, 0.9694], ["Ho", 0.641, 0.7147, 0.4086], ["O", 0.994, 0.9543, 0.8819], ["Ho", 0.6572, 0.6985, 0.8183], ["O", 0.6711, 0.5671, 0.5219], ["O", 0.7686, 0.4203, 0.1612], ["Ho", 0.934, 0.7086, 0.5919], ["O", 0.457, 0.7829, 0.4615], ["O", 0.5581, 0.5001, 0.7814], ["O", 0.7748, 0.7053, 0.2474], ["O", 0.9879, 0.939, 0.1518], ["Hf", 0.4021, 0.8029, 0.2949], ["O", 0.45, 0.1689, 0.5091], ["O", 0.2785, 0.5227, 0.0693], ["O", 0.4647, 0.9165, 0.7599], ["Ho", 0.334, 0.3209, 0.4565], ["Ho", 0.0908, 0.0832, 0.9834], ["O", 0.8168, 0.3818, 0.8255], ["O", 0.2773, 0.7669, 0.7924], ["O", 0.9946, 0.4449, 0.9715], ["Hf", 0.069, 0.1991, 0.5103], ["O", 0.0647, 0.4534, 0.2526], ["O", 0.9844, 0.2091, 0.8658], ["Hf", 0.8641, 0.95, 0.7686], ["O", 0.1988, 0.4537, 0.5034], ["O", 0.8075, 0.6161, 0.7169], ["Ho", 0.3915, 0.5189, 0.9088], ["O", 0.2462, 0.1136, 0.8342], ["O", 0.7657, 0.0933, 0.8143], ["O", 0.2971, 0.9318, 0.5906], ["O", 0.9271, 0.5503, 0.4573], ["O", 0.7066, 0.2846, 0.6583], ["O", 0.2084, 0.2598, 0.9797], ["Hf", 0.5228, 0.5421, 0.6179], ["O", 0.75, 0.3658, 0.4463], ["O", 0.5262, 0.5014, 0.086], ["O", 0.4425, 0.9996, 0.9796], ["O", 0.0374, 0.7309, 0.2487], ["O", 0.7025, 0.0928, 0.4954], ["Ho", 0.6913, 0.5909, 0.125], ["Ho", 0.6103, 0.3187, 0.8338], ["Ho", 0.1524, 0.2884, 0.7883], ["Ho", 0.1302, 0.3963, 0.0883], ["O", 0.9846, 0.3105, 0.6301], ["Hf", 0.3714, 0.1786, 0.9585], ["Ho", 0.3301, 0.0836, 0.2685], ["O", 0.0149, 0.6916, 0.8997], ["Hf", 0.6212, 0.2541, 0.4951], ["O", 0.6689, 0.2492, 0.0034], ["Hf", 0.3734, 0.8427, 0.9413], ["O", 0.6046, 0.2232, 0.3138], ["O", 0.5279, 0.6678, 0.2553], ["Hf", 0.3908, 0.5502, 0.2004], ["O", 0.485, 0.9587, 0.2732], ["O", 0.727, 0.8759, 0.4002], ["Ho", 0.0211, 0.1084, 0.2583], ["O", 0.967, 0.2503, 0.3824], ["O", 0.3547, 0.7979, 0.1149], ["O", 0.2481, 0.8993, 0.3268], ["O", 0.5645, 0.7185, 0.6548], ["O", 0.3606, 0.6193, 0.6265], ["O", 0.4945, 0.3899, 0.543], ["Ho", 0.362, 0.0896, 0.6685], ["O", 0.1892, 0.0546, 0.1513], ["O", 0.2862, 0.655, 0.3008], ["O", 0.767, 0.6075, 0.953], ["Ho", 0.8845, 0.4082, 0.3168], ["Ho", 0.1447, 0.8813, 0.496], ["Hf", 0.4041, 0.7958, 0.6435], ["O", 0.2074, 0.1941, 0.3764], ["O", 0.1338, 0.6912, 0.5343], ["O", 0.2502, 0.456, 0.7823], ["O", 0.0209, 0.5479, 0.7032], ["Ho", 0.1618, 0.8507, 0.159]]}, "run_times": ["r²SCAN and HSE06 on the channel's crystal in our DFT code (4 atoms): 11 s on 16 vCPUs (Intel Xeon).", "melt, quench and vibrations of the glass with PET-MAD, 6 runs (100 atoms): 1,640 to 2,567 s each on 4 vCPUs (AMD EPYC).", "r²SCAN relaxation of the glass in our DFT code, 6 runs (100 atoms): 196 to 1,130 s each on 16 vCPUs (Intel Xeon).", "levels of the glass in our DFT code, once with HSE06 and twice with dielectric-dependent PBE0, 6 runs (100 atoms): 489 to 712 s each on 16 vCPUs (AMD EPYC, Intel Xeon).", "melt and quench of the insulator on the channel with PET-MAD, 10 runs (285 atoms): 786 to 1,831 s each on 16 vCPUs (AMD EPYC, Intel Xeon).", "r²SCAN relaxation of the stack in our DFT code, 10 runs (375 atoms): 547 to 1,899 s each on 16 vCPUs (AMD EPYC, Intel Xeon)."]}